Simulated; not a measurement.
{"title": "A matched pair for the selective deposition of HfO₂: HfCl₄, with SiMe₃(NMe₂) as the inhibitor, on oxidised Cu and on SiO₂", "precursor": "HfCl₄ [hafnium tetrachloride]", "inhibitor": "SiMe₃(NMe₂) [(dimethylamino)trimethylsilane]", "co-reactant": "H₂O [water]", "series": ["Selective deposition: HfCl₄ [hafnium tetrachloride], after SiMe₃(NMe₂) [(dimethylamino)trimethylsilane], on two surfaces. The first is each member in turn, and the second is amorphous SiO₂ with 4.1 OH per nm²", "Selective deposition: HfCl₄ [hafnium tetrachloride], after each inhibitor, on two surfaces. The first is Cu₂O(100) with 5.6 bridging OH per nm² (a model of copper's native oxide), and the second is amorphous SiO₂ with 4.1 OH per nm²"], "method": "Plane-wave PAW DFT, on periodic slabs. Learned potentials quenched any glass and proposed the poses and paths, and r²SCAN+rVV10 refined the lowest, so it gives the structures, bond lengths and charges. The other functionals' energies are single points on those structures, with hybrids only where the slab has a gap. A lower pose or path may exist, and only a few sorts of first reaction were searched. On a layer those were up to three sorts at what is left of the surface, and one attack on the inhibitor.", "known_errors": "Such calculations failed our test of whether they predict a measured selectivity. A kinetic rule, which we fixed beforehand, turned their energies into a call of growth on one surface, on the other, or with no selectivity. It was right for 22 of 50 published cases (44%), where always saying “no selectivity” is right for 25. Of the 25 selective cases it got 6 and had 3 backwards, and it called 9 of the other 25 selective. Where all the functionals agreed it was right for 19 of 38. On 24 further cases it got 11, as does that same guess. This tests the slabs, the energies and that rule together, and says nothing of any one energy's accuracy. The simpler comparisons of rates that are given here weren't tested themselves, and neither they nor the methods' agreement should be read as a forecast of whether or where a film grows. Each surface is one small, ideal patch, which is taken to stay as it is. A rate is that of the most reactive site that was found, however scarce, so a face with few such sites can seem as reactive as one with many. Steps, grain boundaries, dirt, later reactions, the precursor's decomposition in the gas and the growth of nuclei are left out, so a ratio of first steps' rates isn't a film's selectivity. This method's transition states missed our check against measurements: r²SCAN+rVV10 put 18 of 19, mostly of small molecules on silicon and metals, lower against the gas than experiments do, and was off by 0.38 eV on average (76% of their mean size, or 3.7 decades in a rate at 250 °C), and rev-vdW-DF2 by 0.30 eV (59%). A second check judged r²SCAN+rVV10's mean errors by pass marks that we fixed beforehand. Its measurements are mostly of small molecules, and its desorptions mostly of weakly bound ones, near 200 K. The 55 free-energy barriers to desorption from metals were 22% off, mostly too high, which passes, but is no better than guessing one value for all (rev-vdW-DF2 was 30% off, mostly too low, and misses). Without Au and Ag r²SCAN+rVV10's error is 32%, which would miss. The 31 on bare oxides and graphite were 18% off, which passes (rev-vdW-DF2 was 29% off, and misses). The 20 prefactors of desorption were 1.5 decades off, mostly too high, which only just passes, but is no better than guessing one value for all. The 16 free-energy barriers to a first reaction on metals were 26% off, mostly too low, which misses (rev-vdW-DF2 was 26% off, mostly too low, and misses). The 14 free-energy barriers to a layer's decomposition on metals were 51% off, mostly too high, which misses, and is no better than guessing one value for all (rev-vdW-DF2 was 50% off, and misses). The worst was four times too high, in a perfect layer that left its fragments no free site, and 3 more layers gave no value. The 10 chances that a precursor reacts at a collision were 4.2 decades off, too high in 8, which misses, and is no better than guessing one value for all (rev-vdW-DF2 was 4.0 decades off, too high in 8, and misses). About half of those references are our estimates from the dose that saturates a face, whereas the calculation is for its best site. The 12 chances that H₂ or CH₄ reacts at a collision with a metal were 1.6 decades off, too high in 12, which passes (rev-vdW-DF2 was 1.0 decades off, too high in 10, and passes). The 43 full layers' densities were 27% off, which misses. On metals the outcome was right for 42 of 43 molecules that react on heating, and 18 of 27 that leave whole, which misses. Another 5 of its slowest cases hadn't ended. No rate was checked for a precursor of Mo, Ru or Hf, on a native oxide, or for any precursor on a layer. The SiO₂ slab isn't in its lowest form. The values here count from the slab as it was prepared, unless they say otherwise.", "definitions": "Energies are electronic ones, in eV, with no zero-point term. A binding energy, a top and a reaction energy count from the surface and the molecule apart, and are negative where they lie lower. A reaction's top is its highest saddle, or what stands in for one, and its products may lie higher still. Its barrier is that top above the whole molecule's bound state, as it's given. No barrier was searched between that state and the gas or a path's start, so the desorption barrier is taken as the binding's size. A reaction's values are those of the site where its path was followed, and its product may lie lower at another. A table of the fastest reaction's rates takes each method's own fastest at each temperature. But on a layer each reaction's way in from the gas was followed too, and gives the top where it's the harder step. A layer's loss counts from the intact layer, with any co-reactant apart. It's that of one of the better-held molecules, so a weaker one may go sooner, and the last ones later. A method that has no value for it is given r²SCAN+rVV10's in the fates. Those and the uptakes are a freshly dosed layer's, before any co-reactant. A star marks what is bound to the surface, and ·H a molecule or ligand that has taken up a hydrogen.", "rates": {"about": "Rates are by transition-state theory, from each named method's energies on r²SCAN+rVV10's structures, with a value for each temperature. The spread is the range of the methods' logarithms. rev-vdW-DF2 and optB88-vdW are close kin, so their agreement shows little. Gases are ideal, with their translation, rigid rotation, symmetry number and spin. Calculated vibrations are r²SCAN+rVV10's harmonic ones, of the whole molecule and of the surface's light atoms that it engages. A small imaginary one counts as real, and any under 50 cm⁻¹ is raised to that. Vibrations from the clean face are r²SCAN+rVV10's harmonic ones for the same sort of state without the inhibitor, so they leave out any entropy that crowding takes. Estimated vibrations come from a rule of ours, which turns a gas's rigid motions into soft vibrations and is fitted to calculated ones, so their prefactors are only typical ones. On 919 calculated states, most of them outside that fit, it misses the free energy's thermal part by 12% on average (about 13-fold in a rate at 280 °C), and by far more with bulky ligands, so it's shifted to match a like calculated state where there is one. Every site is taken to cover 0.2 nm², to match the calculated one, to ignore its neighbours and to trap each molecule that strikes it while it's empty. Desorption follows from that by detailed balance. “At once” marks a constant over kT/h, about 10¹³ s⁻¹, where this theory fails and no spread is given. A reaction's rate is how fast an unreacted site is converted for good, if that were its only reaction. A product can fall back until its by-product leaves, or until a further step uses it up, which is assumed to take a second. Only the time that a site spends unreacted is counted, so a rate can exceed that step's. A layer's group that leaves as a molecule counts as lost only once it's in the gas. The rate includes the wait for a molecule, so it can't exceed the collisions, and methods that all reach that limit may still differ on the barrier. Tunnelling, other conformers and a weakly bound molecule's free gliding are left out, so the spread isn't the whole error. These are single steps on an ideal face, and not rates of growth.", "celsius": [150, 250, 350], "pressures_Pa": {"precursor": 10, "inhibitor": 100, "co-reactant": 100}}, "surfaces": {"oxidised Cu": {"is": "Cu₂O(100) with 5.6 bridging OH per nm² (a model of copper's native oxide)", "note": "A real native oxide is disordered, can have Cu(II) at its top, and has the metal beneath it. This slab has none of those, and no Cu that lacks a bond.", "slab's_band_edges_from_the_vacuum_eV": {"r²SCAN+rVV10": {"highest_filled": -4.15, "lowest_empty": -3.0}, "HSE06-D3(BJ)": {"highest_filled": -4.9, "lowest_empty": -2.5}}}, "SiO₂": {"is": "amorphous SiO₂ with 4.1 OH per nm²", "note": "This is one patch of 1.5 nm² of one glass, whose sites differ from each other and from other patches'. It has strained small rings, and hollows about 5 Å deep.", "slab's_band_edges_from_the_vacuum_eV": {"r²SCAN+rVV10": {"highest_filled": -8.15, "lowest_empty": -1.93}, "HSE06-D3(BJ)": {"highest_filled": -9.09, "lowest_empty": -1.75}}}}, "precursor_on_the_clean_surfaces": {"oxidised Cu": {"cell": "1.43 nm², 120 atoms before the gas, 1×1 k-points and 540 eV", "whole_molecule": {"held_by": "2 bonds between its Hf and the face's O and 2 hydrogen bonds between its Cl and the face's H", "shortest_distances_Å": {"its Hf to the face's O": 2.3, "its Cl to the face's H": 2.31}, "its_most_stretched_bond": "Hf–Cl, by 6%", "bader_charge_of_the_bound_molecule_e": -0.11, "binding_energy_eV": {"r²SCAN+rVV10": -1.81, "rev-vdW-DF2": -1.35, "optB88-vdW": -1.54, "HSE06-D3(BJ)": -1.92, "spread": "0.57 eV (31%)"}, "vibrations": "calculated", "desorption": {"log10_prefactor_per_second_at_250_C": 17.1, "log10_rate_constant_per_second": {"r²SCAN+rVV10": [-3.2, 0.7, 3.3], "rev-vdW-DF2": [2.3, 5.2, 7.1], "optB88-vdW": [0.0, 3.3, 5.5], "HSE06-D3(BJ)": [-4.5, -0.3, 2.5], "spread": [5.5, 4.6]}}}, "fastest_reaction_by_r²SCAN+rVV10_at_250_C": {"equation": "O–H* + HfCl₄ → O–HfCl₃* + HCl", "sort": "exchange of its Cl with the face's O–H", "lengths_at_its_top_Å": {"O–H, parting": 1.74, "H–Cl, forming": 1.33, "Hf–O, forming": 2.01}, "barrier_eV": {"r²SCAN+rVV10": 0.89, "rev-vdW-DF2": 0.83, "optB88-vdW": 0.86, "HSE06-D3(BJ)": 1.0, "spread": "0.17 eV (19%)"}, "reaction_energy_with_the_by_product_in_the_gas_eV": {"r²SCAN+rVV10": -0.87, "rev-vdW-DF2": -0.58, "optB88-vdW": -0.71, "HSE06-D3(BJ)": -0.97, "spread": "0.39 eV (45%)"}, "desorption_barrier_of_the_by_product_eV": "The products lie under 0.1 eV higher apart than where the path ended, which may be a strained state.", "vibrations": "calculated and estimated", "log10_prefactor_per_second_at_250_C": 13.2}, "log10_rate_of_the_fastest_reaction_per_site_per_second": {"r²SCAN+rVV10": [3.3], "rev-vdW-DF2": [3.8, 4.0, 3.7], "optB88-vdW": [3.6, 4.0], "HSE06-D3(BJ)": [3.9, 3.9]}, "other_reactions": [{"equation": "HfCl₄ → HfCl₃* + Cl*, with one of the face's OH pulled off it and onto the Hf", "r²SCAN+rVV10": {"reaction_energy_eV": -2.0}, "notes_on_the_results": {"doubts": ["At 250 °C its product mostly falls back.", "A path with a saddle 0.17 eV lower was passed over, for its poorer product or its other stages."]}}]}, "SiO₂": {"cell": "1.45 nm², 101 atoms before the gas, 1×1 k-points and 540 eV", "whole_molecule": {"held_by": "2 bonds between its Hf and the face's O and 2 hydrogen bonds between its Cl and the face's H", "shortest_distances_Å": {"its Hf to the face's O": 2.32, "its Cl to the face's H": 2.36}, "its_most_stretched_bond": "Hf–Cl, by 6%", "bader_charge_of_the_bound_molecule_e": -0.04, "binding_energy_eV": {"r²SCAN+rVV10": -1.32, "rev-vdW-DF2": -1.03, "optB88-vdW": -1.28, "HSE06-D3(BJ)": -1.36, "ωB97M-V": -1.44, "spread": "0.41 eV (31%)"}, "vibrations": "calculated", "desorption": {"log10_prefactor_per_second_at_250_C": 17.4, "log10_rate_constant_per_second": {"r²SCAN+rVV10": [3.0, 5.7, 7.6], "rev-vdW-DF2": [6.4, 8.5, 9.9], "optB88-vdW": [3.5, 6.2, 8.0], "HSE06-D3(BJ)": [2.5, 5.4, 7.3], "ωB97M-V": [1.6, 4.6, 6.7], "spread": [4.8, 3.9, 3.2]}}}, "fastest_reaction_by_r²SCAN+rVV10_at_250_C": {"equation": "O–H* + HfCl₄ → O–HfCl₃* + HCl", "sort": "exchange of its Cl with the face's O–H", "lengths_at_its_top_Å": {"O–H, parting": 1.39, "H–Cl, forming": 1.43, "Hf–O, forming": 2.1}, "barrier_eV": {"r²SCAN+rVV10": 0.59, "rev-vdW-DF2": 0.57, "optB88-vdW": 0.59, "HSE06-D3(BJ)": 0.63, "ωB97M-V": 0.72, "spread": "0.15 eV (25%)"}, "reaction_energy_with_the_by_product_in_the_gas_eV": {"r²SCAN+rVV10": -0.56, "rev-vdW-DF2": -0.43, "optB88-vdW": -0.59, "HSE06-D3(BJ)": -0.66, "ωB97M-V": -0.67, "spread": "0.24 eV (43%)"}, "desorption_barrier_of_the_by_product_eV": {"r²SCAN+rVV10": 0.5, "rev-vdW-DF2": 0.4, "optB88-vdW": 0.49, "HSE06-D3(BJ)": 0.43, "ωB97M-V": 0.49, "spread": "0.10 eV (20%)"}, "vibrations": "calculated", "log10_prefactor_per_second_at_250_C": 12.5}, "log10_rate_of_the_fastest_reaction_per_site_per_second": {"r²SCAN+rVV10": [4.2, 4.0], "rev-vdW-DF2": [3.7, 3.1], "optB88-vdW": [4.2, 4.0], "HSE06-D3(BJ)": [4.2, 4.0], "ωB97M-V": [4.0]}}}, "inhibitor_on_the_clean_surfaces": {"oxidised Cu": {"cell": "1.43 nm², 120 atoms before the gas, 1×1 k-points and 540 eV", "whole_molecule": {"held_by": "1 hydrogen bond between its N and the face's H", "shortest_distances_Å": {"its N to the face's H": 1.7}, "bader_charge_of_the_bound_molecule_e": 0.04, "binding_energy_eV": {"r²SCAN+rVV10": -0.97, "rev-vdW-DF2": -0.84, "optB88-vdW": -1.04, "HSE06-D3(BJ)": -1.06, "spread": "0.22 eV (23%)"}, "vibrations": "calculated", "desorption": {"log10_prefactor_per_second_at_250_C": 17.8, "log10_rate_constant_per_second": {"r²SCAN+rVV10": [7.2, 9.2, 10.6], "rev-vdW-DF2": [8.8, 10.5, 11.7], "optB88-vdW": [6.4, 8.6, 10.1], "HSE06-D3(BJ)": [6.2, 8.4, 9.9], "spread": [2.6, 2.1, 1.8]}}}, "fastest_reaction_by_r²SCAN+rVV10_at_250_C": {"equation": "O–H* + SiMe₃(NMe₂) → O–SiMe₃* + HNMe₂", "sort": "exchange of its NMe₂ with the face's O–H", "lengths_at_its_top_Å": {"O–H, parting": 1.71, "H–N, forming": 1.05, "Si–O, forming": 2.33}, "barrier_eV": {"r²SCAN+rVV10": 0.76, "rev-vdW-DF2": 0.76, "optB88-vdW": 0.76, "HSE06-D3(BJ)": 0.92, "spread": "0.16 eV (21%)"}, "top_eV": {"r²SCAN+rVV10": -0.21, "rev-vdW-DF2": -0.08, "optB88-vdW": -0.28, "HSE06-D3(BJ)": -0.13, "spread": "0.20 eV (95%)"}, "reaction_energy_with_the_by_product_in_the_gas_eV": {"r²SCAN+rVV10": -1.06, "rev-vdW-DF2": -0.9, "optB88-vdW": -1.04, "HSE06-D3(BJ)": -1.21, "spread": "0.31 eV (29%)"}, "desorption_barrier_of_the_by_product_eV": {"r²SCAN+rVV10": 0.71, "rev-vdW-DF2": 0.64, "optB88-vdW": 0.75, "HSE06-D3(BJ)": 0.71, "spread": "0.11 eV (15%)"}, "vibrations": "calculated", "log10_prefactor_per_second_at_250_C": 11.9}, "log10_rate_of_the_fastest_reaction_per_site_per_second": {"r²SCAN+rVV10": [0.5, 0.2, 0.1], "rev-vdW-DF2": [-1.1, -1.0, -0.9], "optB88-vdW": [1.2, 0.9, 0.6], "HSE06-D3(BJ)": [-0.5, -0.5, -0.5], "spread": [2.3, 1.9, 1.5]}, "other_reactions": [{"equation": "SiMe₃(NMe₂) → SiMe₃* + NMe₂*, with further changes of bonds", "r²SCAN+rVV10": {"reaction_energy_eV": -1.39}, "notes_on_the_results": {"doubts": ["Bonds other than its own changed too, and the energies include that."]}}]}, "SiO₂": {"cell": "1.45 nm², 101 atoms before the gas, 1×1 k-points and 540 eV", "whole_molecule": {"held_by": "1 hydrogen bond between its N and the face's H", "shortest_distances_Å": {"its N to the face's H": 1.61}, "its_most_stretched_bond": "Si–N, by 3%", "bader_charge_of_the_bound_molecule_e": 0.12, "binding_energy_eV": {"r²SCAN+rVV10": -1.08, "rev-vdW-DF2": -1.06, "optB88-vdW": -1.3, "HSE06-D3(BJ)": -1.18, "ωB97M-V": -1.06, "spread": "0.24 eV (22%)"}, "vibrations": "calculated", "desorption": {"log10_prefactor_per_second_at_250_C": 18.4, "log10_rate_constant_per_second": {"r²SCAN+rVV10": [6.5, 8.8, 10.3], "rev-vdW-DF2": [9.0, 10.5], "optB88-vdW": [4.0, 6.7, 8.6], "HSE06-D3(BJ)": [5.4, 9.6], "ωB97M-V": [6.9, 9.1, 10.6]}}}, "fastest_reaction_by_r²SCAN+rVV10_at_250_C": {"equation": "O–H* + SiMe₃(NMe₂) → O–SiMe₃* + HNMe₂", "doubts": ["Some of these results are doubtful; see the notes after them."], "sort": "exchange of its NMe₂ with the face's O–H", "lengths_at_its_top_Å": {"O–H, parting": 2.16, "H–N, forming": 1.02, "Si–O, forming": 1.93}, "barrier_eV": {"r²SCAN+rVV10": 0.45, "rev-vdW-DF2": 0.48, "optB88-vdW": 0.43, "HSE06-D3(BJ)": 0.54, "ωB97M-V": 0.38, "spread": "0.16 eV (36%)"}, "top_eV": {"r²SCAN+rVV10": -0.64, "rev-vdW-DF2": -0.59, "optB88-vdW": -0.87, "HSE06-D3(BJ)": -0.64, "ωB97M-V": -0.68, "spread": "0.28 eV (44%)"}, "reaction_energy_with_the_by_product_in_the_gas_eV": {"r²SCAN+rVV10": -0.99, "rev-vdW-DF2": -0.92, "optB88-vdW": -1.02, "HSE06-D3(BJ)": -1.01, "ωB97M-V": -1.0, "spread": "0.10 eV (10%)"}, "desorption_barrier_of_the_by_product_eV": {"r²SCAN+rVV10": 0.51, "rev-vdW-DF2": 0.47, "optB88-vdW": 0.66, "HSE06-D3(BJ)": 0.54, "ωB97M-V": 0.54, "spread": "0.19 eV (37%)"}, "vibrations": "calculated", "log10_prefactor_per_second_at_250_C": 12.1, "notes_on_the_results": {"doubts": ["An approximate top stands in for its transition state, so its rate is rough.", "Its top is a saddle that a separate search of ours found, and wasn't converged again here."]}}, "log10_rate_of_the_fastest_reaction_per_site_per_second": {"r²SCAN+rVV10": [4.4, 3.3, 2.6], "rev-vdW-DF2": [3.8, 2.8, 2.2], "optB88-vdW": [5.2, 5.1, 4.4], "HSE06-D3(BJ)": [3.3, 2.6], "ωB97M-V": [4.8, 3.7, 2.9]}}}, "inhibitor_layers": {"oxidised Cu": {"form": "a layer of SiC₃H₉ from SiMe₃(NMe₂), held by Si–O bonds, in place of some of the face's H (SiMe₃(NMe₂) + H* → SiC₃H₉* + C₂H₇N)", "molecules_in_the_cell": 4, "molecules_per_nm2": 2.8, "height_Å": 3.3, "bonds_to_the_face": {"Si–O": {"for_each_molecule": 1.0, "mean_Å": 1.66}}, "share_of_the_face_hidden_from_above": 0.88, "widest_opening_from_above_Å": 1.2, "widest_opening_with_one_missing_Å": 4.7, "face's_protons_left_in_the_cell": {"O–H": 4}, "energy_of_adding_the_first_eV": {"r²SCAN+rVV10": -1.06, "rev-vdW-DF2": -0.9, "optB88-vdW": -1.04, "HSE06-D3(BJ)": -1.21, "spread": "0.31 eV (29%)"}, "loss_by_heat": {"equation": "C₃H₉OSi* + H* → C₃H₁₀OSi", "doubts": ["Some of these results are doubtful; see the notes after them."], "top_eV": {"r²SCAN+rVV10": 1.89, "rev-vdW-DF2": 1.85, "optB88-vdW": 1.92, "HSE06-D3(BJ)": 2.23, "spread": "0.38 eV (20%)"}, "note": "In r²SCAN+rVV10 its top is crossed far faster than this, and the rate is set by the escape of what leaves.", "reaction_energy_with_the_by_product_adsorbed_eV": {"r²SCAN+rVV10": 1.89, "rev-vdW-DF2": 1.84, "optB88-vdW": 1.91, "HSE06-D3(BJ)": 2.25, "spread": "0.41 eV (22%)"}, "reaction_energy_with_the_by_product_in_the_gas_eV": {"r²SCAN+rVV10": 3.06, "rev-vdW-DF2": 2.76, "optB88-vdW": 3.08, "HSE06-D3(BJ)": 3.81, "spread": "1.05 eV (34%)"}, "vibrations": "calculated and estimated", "log10_rate_per_molecule_per_second": {"r²SCAN+rVV10": [-16.0, -9.3, -4.8], "rev-vdW-DF2": [-12.4, -6.4, -2.5], "optB88-vdW": [-16.3, -4.9], "HSE06-D3(BJ)": [-24.9, -16.5, -10.8]}, "notes_on_the_results": {"doubts": ["Another proposed path, which might be lower, came to nothing in DFT.", "Its top has no imaginary vibration among the atoms that were moved, so it's very flat, or needs more of the face to move."]}}, "loss_by_H₂O": {"equation": "C₃H₉OSi* + H₂O → C₃H₁₀OSi + OH*", "doubts": ["Its top is the highest structure on the lowest way through all that DFT's search calculated, and may be no true saddle.", "Where a top has no imaginary vibration, its softest one is taken as the reaction's.", "Some of these results are doubtful; see the notes after them."], "top_eV": {"r²SCAN+rVV10": 0.45, "rev-vdW-DF2": 0.5, "optB88-vdW": 0.48, "HSE06-D3(BJ)": 0.81, "spread": "0.36 eV (80%)"}, "reaction_energy_with_the_by_product_in_the_gas_eV": {"r²SCAN+rVV10": 0.34, "rev-vdW-DF2": 0.22, "optB88-vdW": 0.42, "HSE06-D3(BJ)": 0.54, "spread": "0.32 eV (94%)"}, "vibrations": "calculated", "log10_rate_per_molecule_per_second": {"r²SCAN+rVV10": [-3.6, -2.5, -1.7], "rev-vdW-DF2": [-3.0, -2.1], "optB88-vdW": [-4.0, -2.8, -2.0], "HSE06-D3(BJ)": [-6.0, -4.7]}, "notes_on_the_results": {"doubts": ["An approximate top stands in for its transition state, so its rate is rough.", "Its top has no imaginary vibration among the atoms that were moved, so it's very flat, or needs more of the face to move."]}}}, "SiO₂": {"form": "a layer of SiC₃H₉ from SiMe₃(NMe₂), held by Si–O bonds, in place of some of the face's H (SiMe₃(NMe₂) + H* → SiC₃H₉* + C₂H₇N)", "molecules_in_the_cell": 4, "molecules_per_nm2": 2.8, "height_Å": 3.1, "bonds_to_the_face": {"Si–O": {"for_each_molecule": 1.0, "mean_Å": 1.67}}, "share_of_the_face_hidden_from_above": 0.79, "widest_opening_from_above_Å": 3.2, "widest_opening_with_one_missing_Å": 5.1, "face's_protons_left_in_the_cell": {"O–H": 2}, "energy_of_adding_the_first_eV": {"r²SCAN+rVV10": -1.06, "rev-vdW-DF2": -0.97, "optB88-vdW": -1.11, "HSE06-D3(BJ)": -1.12, "ωB97M-V": -1.06, "spread": "0.15 eV (14%)"}, "loss_by_heat": {"equation": "C₃H₉OSi* + H* → C₃H₁₀OSi", "doubts": ["Some of these results are doubtful; see the notes after them."], "top_eV": {"r²SCAN+rVV10": 1.49, "rev-vdW-DF2": 1.39, "optB88-vdW": 1.46, "HSE06-D3(BJ)": 1.59, "ωB97M-V": 1.52, "spread": "0.20 eV (13%)"}, "reaction_energy_with_the_by_product_in_the_gas_eV": {"r²SCAN+rVV10": 2.16, "rev-vdW-DF2": 1.95, "optB88-vdW": 2.21, "HSE06-D3(BJ)": 2.31, "ωB97M-V": 2.17, "spread": "0.36 eV (17%)"}, "vibrations": "calculated and estimated", "log10_rate_per_molecule_per_second": {"r²SCAN+rVV10": [-5.6, -1.4, 1.1], "rev-vdW-DF2": [-3.7, -0.4, 1.9], "optB88-vdW": [-6.0, -1.5, 1.2], "HSE06-D3(BJ)": [-7.2, -2.5, 0.2], "ωB97M-V": [-5.7, -1.7, 0.8], "spread": [3.5, 2.1, 1.7]}, "notes_on_the_results": {"doubts": ["Its top has no imaginary vibration among the atoms that were moved, so it's very flat, or needs more of the face to move.", "A path with a saddle 0.28 eV lower was passed over, for its poorer product or its other stages.", "The step C₃H₉OSi* + H* → C₃H₁₀OSi uses up a cell's 2 remaining acidic H, so by itself it can take at most 2 of its 4 molecules, and only thins the layer.", "The layer is crowded, in that its weakest molecule gains 0.4 eV less than a lone one in r²SCAN+rVV10. Any one molecule's loss can relieve that, so a fast loss may only thin the layer."]}}, "loss_by_H₂O": {"equation": "C₃H₉Si* + H₂O → C₃H₁₀OSi + H*", "doubts": ["Some of these results are doubtful; see the notes after them."], "top_eV": {"rev-vdW-DF2": 1.15, "ωB97M-V": 1.22}, "reaction_energy_with_the_by_product_in_the_gas_eV": {"rev-vdW-DF2": 0.29, "optB88-vdW": 0.51, "HSE06-D3(BJ)": 0.46, "ωB97M-V": 0.45}, "vibrations": "calculated", "log10_rate_per_molecule_per_second": {"rev-vdW-DF2": [-12.5, -9.8], "HSE06-D3(BJ)": [-14.0, -11.0, -9.0], "ωB97M-V": [-13.4, -10.5, -8.6]}, "notes_on_the_results": {"doubts": ["The layer is crowded, in that its weakest molecule gains 0.4 eV less than a lone one in r²SCAN+rVV10. Any one molecule's loss can relieve that, so a fast loss may only thin the layer."]}}}}, "precursor_on_a_full_layer": {"oxidised Cu": {"cell": "1.43 nm², with 168 atoms in the slab and its layer, 1×1 k-points and a cutoff of 540 eV", "whole_molecule": {"held_by": "no bond or hydrogen bond, going by distances", "shortest_distances_Å": {"its Hf to an inhibitor's H": 2.91}, "height_of_its_Hf_above_the_undisturbed_layer's_highest_heavy_atom_Å": 3.5, "bader_charge_of_the_bound_molecule_e": 0.0, "binding_energy_eV": {"r²SCAN+rVV10": -0.35, "rev-vdW-DF2": -0.32, "optB88-vdW": -0.49, "HSE06-D3(BJ)": -0.49, "spread": "0.17 eV (49%)"}, "vibrations": "estimated", "desorption": {"log10_rate_constant_per_second": {"r²SCAN+rVV10": ["at once", "at once", "at once"], "rev-vdW-DF2": ["at once", "at once", "at once"], "optB88-vdW": [12.0, 12.9, "at once"], "HSE06-D3(BJ)": [12.0, 12.9, "at once"]}}}, "fastest_reaction_by_r²SCAN+rVV10_at_250_C": {"equation": "HfCl₄ → HfCl₃* + Cl*", "doubts": ["Some of these results are doubtful; see the notes after them."], "sort": "scission of its Hf–Cl bond", "lengths_at_its_top_Å": {"Hf–Cl, parting": 2.4, "Hf–O, forming": 2.87, "Cl–Cu, forming": 3.68}, "reaction_energy_eV": {"r²SCAN+rVV10": -1.09, "rev-vdW-DF2": -0.92, "optB88-vdW": -1.06, "HSE06-D3(BJ)": -1.25, "spread": "0.33 eV (30%)"}, "vibrations": "calculated and from the clean face and estimated", "log10_prefactor_per_second_at_250_C": 11.0, "notes_on_the_results": {"doubts": ["Its product is a neutral HfHOCl₃ with no bond to the face or the layer, which could desorb. That wasn't calculated, so its rate isn't that of anything's staying, and leaves out any escape before that product falls back.", "The search drew one of the face's own O atoms 3.4 Å up in the products, and the energies include that. No barrier to that was calculated.", "Other bonds changed too, or an inhibitor was pushed up, and the energies include that."]}}, "other_reactions": [{"equation": "O–[C₃H₉Si]* + HfCl₄ → O–HfCl₃* + [C₃H₉Si]Cl, where the inhibitor's group is in square brackets", "doubts": ["Some of these results are doubtful; see the notes after them."], "notes_on_the_results": {"doubts": ["Other bonds changed too, or an inhibitor was pushed up, and the energies include that."]}}]}, "SiO₂": {"note": "These take the layer as given, though r²SCAN+rVV10 doesn't show it to stay at 350 °C.", "cell": "1.45 nm², with 149 atoms in the slab and its layer, 1×1 k-points and a cutoff of 540 eV", "whole_molecule": {"held_by": "no bond or hydrogen bond, going by distances", "shortest_distances_Å": {"its Hf to an inhibitor's C": 2.93}, "height_of_its_Hf_above_the_undisturbed_layer's_highest_heavy_atom_Å": 0.3, "bader_charge_of_the_bound_molecule_e": -0.02, "binding_energy_eV": {"r²SCAN+rVV10": -0.53, "rev-vdW-DF2": -0.39, "optB88-vdW": -0.66, "HSE06-D3(BJ)": -0.67, "ωB97M-V": -0.62, "spread": "0.28 eV (53%)"}, "vibrations": "estimated", "desorption": {"log10_prefactor_per_second_at_250_C": 16.5, "log10_rate_constant_per_second": {"r²SCAN+rVV10": [11.5, 12.5, 13.1], "rev-vdW-DF2": ["at once", "at once", "at once"], "optB88-vdW": [10.0, 11.3, 12.1], "HSE06-D3(BJ)": [9.8, 11.1, 12.0], "ωB97M-V": [10.4, 11.6, 12.4]}}}, "fastest_reaction_by_r²SCAN+rVV10_at_250_C": {"equation": "O–H* + HfCl₄ → O–HfCl₃* + HCl", "doubts": ["Some of these results are doubtful; see the notes after them."], "sort": "exchange of its Cl with the face's O–H", "lengths_at_its_top_Å": {"O–H, parting": 1.55, "H–Cl, forming": 1.36, "Hf–O, forming": 2.05}, "vibrations": "calculated and from the clean face and estimated", "log10_prefactor_per_second_at_250_C": 11.6, "notes_on_the_results": {"doubts": ["Its product is a lower form that another search met, perhaps at another place, and no path to that form was searched."]}}, "other_reactions": [{"equation": "O–[C₃H₉Si]* + HfCl₄ → O–HfCl₃* + [C₃H₉Si]Cl, where the inhibitor's group is in square brackets", "doubts": ["Some of these results are doubtful; see the notes after them."], "notes_on_the_results": {"doubts": ["Its saddle wasn't followed down to the reactants and the products.", "Its product is a lower form that another search met, perhaps at another place, and no path to that form was searched."]}}]}}, "precursor_on_a_layer_with_one_molecule_missing": {"oxidised Cu": {"cell": "1.43 nm², with 156 atoms in the slab and its layer, 1×1 k-points and a cutoff of 540 eV", "doubts": ["Some of these results are doubtful; see the notes after them."], "whole_molecule": {"held_by": "bonding of its Hf to the face's O and bonding of its Cl to the face's Cu", "shortest_distances_Å": {"its Cl to the face's Cu": 2.27, "its Hf to the face's O": 1.99}, "height_of_its_Hf_above_the_undisturbed_layer's_highest_heavy_atom_Å": -0.6, "bader_charge_of_the_bound_molecule_e": -0.11, "binding_energy_eV": {"r²SCAN+rVV10": -1.72, "rev-vdW-DF2": -1.33, "optB88-vdW": -1.58, "HSE06-D3(BJ)": -1.71, "spread": "0.39 eV (23%)"}, "vibrations": "estimated", "desorption": {"log10_prefactor_per_second_at_250_C": 18.0, "log10_rate_constant_per_second": {"r²SCAN+rVV10": [-2.6, 1.4, 4.0], "rev-vdW-DF2": [2.1, 5.2, 7.2], "optB88-vdW": [-0.9, 2.7, 5.1], "HSE06-D3(BJ)": [-2.4, 1.5, 4.2], "spread": [4.7, 3.8, 3.2]}}}, "fastest_reaction_by_r²SCAN+rVV10_at_250_C": {"equation": "O–H* + HfCl₄ → O–HfCl₃* + HCl", "sort": "exchange of its Cl with the face's O–H", "lengths_at_its_top_Å": {"O–H, parting": 1.63, "H–Cl, forming": 1.36, "Hf–O, forming": 2.02}, "barrier_eV": {"r²SCAN+rVV10": 0.94, "rev-vdW-DF2": 1.07, "optB88-vdW": 1.11, "HSE06-D3(BJ)": 1.0, "spread": "0.17 eV (18%)"}, "desorption_barrier_of_the_by_product_eV": {"r²SCAN+rVV10": 0.19, "rev-vdW-DF2": 0.1, "optB88-vdW": 0.16, "HSE06-D3(BJ)": 0.14, "spread": "0.09 eV (47%)"}, "vibrations": "calculated and estimated", "log10_prefactor_per_second_at_250_C": 13.1}, "log10_rate_of_the_fastest_reaction_per_site_per_second": {"r²SCAN+rVV10": [3.0, 3.8, 4.0], "rev-vdW-DF2": [2.3, 1.8, 1.4], "optB88-vdW": [2.1, 2.4, 3.0], "HSE06-D3(BJ)": [4.0, 4.0]}, "other_reactions": [{"equation": "O–[C₃H₉Si]* + HfCl₄ → O–HfCl₃* + [C₃H₉Si]Cl, where the inhibitor's group is in square brackets", "doubts": ["Some of these results are doubtful; see the notes after them."], "notes_on_the_results": {"doubts": ["Other bonds changed too, or an inhibitor was pushed up, and the energies include that."]}}, {"equation": "HfCl₄ → its products* (Hf–Cl parted)", "doubts": ["Some of these results are doubtful; see the notes after them."], "r²SCAN+rVV10": {"reaction_energy_eV": -1.55}, "notes_on_the_results": {"doubts": ["No barrier was found.", "At 250 °C its product mostly falls back.", "That nothing hinders its way from the gas is the learned potential's finding alone.", "Other bonds changed too, or an inhibitor was pushed up, and the energies include that."]}}], "notes_on_the_results": {"doubts": ["Other bonds changed too, or an inhibitor was pushed up, and the energies include that."]}}, "SiO₂": {"note": "These take the layer as given, though r²SCAN+rVV10 doesn't show it to stay at 350 °C.", "cell": "1.45 nm², with 137 atoms in the slab and its layer, 1×1 k-points and a cutoff of 540 eV", "whole_molecule": {"held_by": "bonding of its Hf to the face's O", "shortest_distances_Å": {"its Hf to the face's O": 2.35}, "height_of_its_Hf_above_the_undisturbed_layer's_highest_heavy_atom_Å": -0.4, "bader_charge_of_the_bound_molecule_e": -0.06, "binding_energy_eV": {"r²SCAN+rVV10": -0.91, "rev-vdW-DF2": -0.67, "optB88-vdW": -0.95, "HSE06-D3(BJ)": -0.96, "ωB97M-V": -1.04, "spread": "0.37 eV (41%)"}, "vibrations": "estimated", "desorption": {"log10_prefactor_per_second_at_250_C": 17.4, "log10_rate_constant_per_second": {"r²SCAN+rVV10": [6.4, 8.5, 9.9], "rev-vdW-DF2": [9.2, 10.8, 11.9], "optB88-vdW": [5.9, 8.1, 9.6], "HSE06-D3(BJ)": [8.0], "ωB97M-V": [4.8, 7.2, 8.8]}}}, "fastest_reaction_by_r²SCAN+rVV10_at_250_C": {"equation": "O–H* + HfCl₄ → O–HfCl₃* + HCl", "sort": "exchange of its Cl with the face's O–H", "lengths_at_its_top_Å": {"O–H, parting": 1.37, "H–Cl, forming": 1.45, "Hf–O, forming": 2.12}, "barrier_eV": {"r²SCAN+rVV10": 0.69, "rev-vdW-DF2": 0.6, "optB88-vdW": 0.62, "HSE06-D3(BJ)": 0.71, "ωB97M-V": 0.82, "spread": "0.22 eV (32%)"}, "desorption_barrier_of_the_by_product_eV": {"r²SCAN+rVV10": 0.49, "rev-vdW-DF2": 0.39, "optB88-vdW": 0.46, "HSE06-D3(BJ)": 0.42, "ωB97M-V": 0.45, "spread": "0.10 eV (20%)"}, "vibrations": "calculated and from the clean face and estimated", "log10_prefactor_per_second_at_250_C": 13.1}, "log10_rate_of_the_fastest_reaction_per_site_per_second": {"r²SCAN+rVV10": [2.7, 2.1, 1.7], "rev-vdW-DF2": [1.0, 0.7, 0.6], "optB88-vdW": [3.8, 3.1, 2.6], "HSE06-D3(BJ)": [3.1, 2.5, 2.0], "ωB97M-V": [2.8, 2.2, 1.8], "spread": [2.8, 2.4, 2.0]}, "other_reactions": [{"equation": "O–[C₃H₉Si]* + HfCl₄ → O–HfCl₃* + [C₃H₉Si]Cl, where the inhibitor's group is in square brackets"}]}}, "comparison": {"about": "These are calculated steps on ideal slabs, and no forecast of whether or where a film grows, even where the methods agree. A rule that we built on such steps called 22 of 50 published cases of selective deposition rightly (44%), where always saying “no selectivity” gets 25. What follows comes from the same states as the rates above. The precursor's uptake is how often an empty site gains it for at least a second. Where the bound molecule stays that long, every collision is assumed to count, less any that a calculated saddle before that state turns back. Otherwise it's the collisions times the chance of its likeliest reaction that leaves its central atom there. It has a range where a product can fall back or carry that atom off, or where the whole molecule, if it ignored its neighbours, would fill most sites but leaves within a second, as the further step that uses that state up takes a second or no time. Where r²SCAN+rVV10 has a by-product leave within that second, its calculated exit is the further step, and gives no range. By our own criterion the inhibitor stays where a lone molecule takes the layer's form within 100 s at 100 Pa, and then can't return to the gas within a second. A form that loses an H to a metal, or an acidic one to a bare metallic nitride's N or a metal's adsorbed O (whose hop to the metal is assumed), stays instead unless it's over 0.2 eV uphill in free energy, with that H adsorbed or gone as H₂ at 0.1 Pa, and always where we lack the H's energy. The layer is then taken to be complete, unless heat removes one of its molecules, or takes one over the top of a scission on a metal (other than a β hydrogen's), within a second, which may only thin it, and the precursor then has no rate. Nor has it where a form that wouldn't last crosses such a top, or loses one of two fragments other than H, sooner than it returns to the gas. Otherwise, where no form stays the surface is taken to be clean, though a few molecules may still break there, and where only another form does, whose layer wasn't calculated, the precursor has no rate. A layer is full by our own cut-off on what a further molecule gains, and a missing molecule's site is as it was before the inhibitor came. Further bonds, cross-links and reactions of a molecule's leftover ligands are left out, and only a few sorts of loss were searched. A form that has given off a by-product is assumed not to return, though on a hydroxylated oxide it might, by taking a neighbouring OH's proton.", "the_inhibitor's_fate": {"oxidised Cu": {"r²SCAN+rVV10": ["stays", "stays", "stays"], "rev-vdW-DF2": ["stays", "stays", "stays"], "optB88-vdW": ["stays", "stays", "stays"], "HSE06-D3(BJ)": ["stays", "stays", "stays"]}, "SiO₂": {"r²SCAN+rVV10": ["stays", "stays", "is thinned by heat"], "rev-vdW-DF2": ["stays", "stays", "is thinned by heat"], "optB88-vdW": ["stays", "stays", "is thinned by heat"], "HSE06-D3(BJ)": ["stays", "stays", "is thinned by heat"], "ωB97M-V": ["stays", "stays", "is thinned by heat"]}}, "log10_of_the_precursor's_uptake_on_oxidised Cu_over_that_on_SiO₂": {"without the inhibitor": {"r²SCAN+rVV10": [0.0, 0.0, 0.0], "rev-vdW-DF2": [0.0, 0.3, 0.7], "optB88-vdW": [0.0, 0.0, 0.0], "HSE06-D3(BJ)": [0.0, 0.0, 0.0], "spread": [0.0, 0.3, 0.7]}}, "at_250_C": {"the inhibitor": "By r²SCAN+rVV10, on oxidised Cu the inhibitor stays, and on SiO₂ it stays. On oxidised Cu H₂O removes a better-held molecule of the layer in very roughly 10^2 s (C₃H₉OSi* + H₂O → C₃H₁₀OSi + OH*, +0.3 eV). What that leaves can differ from the calculated gap. On SiO₂ the inhibitor's own barrier is rough, as its top is no saddle. On SiO₂ heat removes a better-held molecule of the layer in very roughly 10^1 s (C₃H₉OSi* + H* → C₃H₁₀OSi, +2.2 eV), but that uses up the acidic H, and so only thins it. What that leaves can differ from the calculated gap. On SiO₂ one more molecule would still lower the free energy, by about 0.5 eV. On SiO₂ our full layer is denser than most measured trimethylsilyl layers on silica, so a real one may block far less.", "without the inhibitor": "By r²SCAN+rVV10, on oxidised Cu the precursor is taken up by reacting (O–H* + HfCl₄ → O–HfCl₃* + HCl), at about 10^4 s⁻¹. On SiO₂ the precursor is taken up by reacting (O–H* + HfCl₄ → O–HfCl₃* + HCl), at about 10^4 s⁻¹. Its calculated uptake is within tenfold on the two by all 4 methods. It's over 1 s⁻¹ on both by all 4 methods."}}, "run_times": {"about": "Measured hours of all the calculations that this pair draws on, most of which other records share. A card is a GPU.", "programs": ["dft", "dft", "PET-MAD-S 1.6.0", "simple-dftd3 1.7"], "r²SCAN+rVV10": {"core_hours": 743.74, "card_hours": 0.14}, "rev-vdW-DF2": {"core_hours": 49.58}, "optB88-vdW": {"core_hours": 45.27}, "HSE06-D3(BJ)": {"core_hours": 67.28, "card_hours": 0.6}, "ωB97M-V": {"core_hours": 23.59, "card_hours": 0.39}, "searches, and other runs": {"core_hours": 558.3, "card_hours": 0.33}}}